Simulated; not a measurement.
{"title": "Selective deposition: a molecule's loss from a full layer of AcOH [acetic acid] on methylated amorphous SiO₂ (a model of SiOCH), with 2.8 Si–CH₃ and 1.4 OH per nm², by H₂ [hydrogen]", "notation": "A star marks what is bound to the surface. Where an atom or a bond is called the face's, it may be the layer's.", "scope": "Only a few sorts of loss were searched, and “the by-product” is whatever leaves the layer. No other isomer of what leaves was searched.", "series": [{"series": "Selective deposition: a molecule's loss from a layer of AcOH [acetic acid] on each surface, by H₂ [hydrogen]", "what_changes": "the surface"}, {"series": "Selective deposition: a molecule's loss from a layer of each inhibitor on methylated amorphous SiO₂ (a model of SiOCH), with 2.8 Si–CH₃ and 1.4 OH per nm², by H₂ [hydrogen]", "what_changes": "the inhibitor"}, {"series": "Selective deposition: a molecule's loss from a layer of AcOH [acetic acid] on methylated amorphous SiO₂ (a model of SiOCH), with 2.8 Si–CH₃ and 1.4 OH per nm², by each co-reactant", "what_changes": "the co-reactant"}], "method": {"slab": "The slab was cut from a glass that the learned potential PET-MAD-S 1.6 quenched from the melt, and that r²SCAN+rVV10 relaxed to zero stress. Its lower part is held, and the cut bonds there are capped with H or OH. That potential chose which silanols to condense, and CH₃ then took the place of four of the six OH that were left. One OH lies in the open, and the other is sheltered, on a Si that also bears a CH₃. r²SCAN+rVV10 relaxed that, and found none of a learned potential's annealed forms lower. It carries a layer of C₂H₃O₂ from AcOH, held by O–Si bonds, in place of some of the face's OH (AcOH + OH* → C₂H₃O₂* + H₂O), with 1 in the cell, or 0.7 per nm². Learned potentials proposed that packing, and it's full by our own criterion. For each sort of loss up to three molecules were tried, from the half that the potential finds better held (or the nearest pairs, for a disulfide), and the easiest is given. A weaker one may go sooner, and the last ones later. For this record DFT relaxed all but the 34 held atoms of the slab's 114 (Si₂₉C₆H₂₂O₅₇), in a periodic cell of 12.05 by 12.04 Å at 91° (1.45 nm²) that is 27.5 Å high.", "dft": "Plane-wave PAW DFT, with a cutoff of 540 eV (around which the plane waves fade out), the Γ point alone, Gaussian smearing of 0.01 eV and a dipole correction. Each gas is one molecule in a box, at the same cutoff. Structures were converged on r²SCAN+rVV10's own forces, to 0.03 eV/Å unless a doubt says otherwise, by our optimiser, in which a learned potential only chooses the next point. Each energy is then a single point with a search for lower electronic states, magnetic ones included. The values in HSE06-D3(BJ), optB88-vdW, rev-vdW-DF2 and ωB97M-V are such single points on r²SCAN+rVV10's structures, and not those methods' own minima or saddles.", "search_for_poses": "The bound state is the lowest unreacted one that the searches for reactions met, so only places near the reacting sites were tried.", "search_for_reactions": "The sorts of reaction were chosen by rule, from the molecule's groups and the face's sites. Each was searched with the potential PET-MAD (PET-MAD-S 1.6, learned from r²SCAN without spin), with D3(BJ) added, from many docked starts at a few sites of each kind, by climbing from half-made bonds and by driving them. DFT followed the likeliest paths of the likeliest sorts, going by their tops and by how firmly their products are held. A product is its own path's, and a lower one may lie at another site. A saddle has a negative curvature in DFT, and was followed down on both sides. No barrier was searched for between the gas, the bound state and a path's own start. A lower path, or another reaction altogether, may exist.", "warnings": "The optimiser's points go through the program's interface for dynamics, which can warn of a trajectory's energy whenever the search jumps to an unrelated structure. A real change of electronic state at a given structure shows against its single point, and is then listed as a doubt.", "states": "All of these are r²SCAN+rVV10's, unless a key names another method. An atom's number is its place in the cell, and a bonded neighbour is any atom within about 1.3 times the sum of the covalent radii, which at a saddle can be a mere contact. Energies count from the surface before the step, with any arriving gas far away. An imaginary wavenumber is from DFT's curvature along a direction that the optimiser's model gave, so its size is a lower limit. A slab's gap and edges are those of the whole thin slab at its k-points, surface states and underside included, so they aren't the material's own. Where a molecule has no bound empty level, its LUMO is a state of its box. The dipole is the whole cell's, and is positive where its positive end is on top. Lists of vibrations hold the other atoms still, and so can give a smaller imaginary one. Positions are those of the molecule and the atoms that hold it, with the vacuum along +z."}, "known_errors": ["This method's transition states missed our check against measurements: r²SCAN+rVV10 put 18 of 19, mostly of small molecules on silicon and metals, lower against the gas than experiments do, and was off by 0.38 eV on average (76% of their mean size, or 3.7 decades in a rate at 250 °C), and rev-vdW-DF2 by 0.30 eV (59%). A second check judged r²SCAN+rVV10's mean errors by pass marks that we fixed beforehand. Its measurements are mostly of small molecules, and its desorptions mostly of weakly bound ones, near 200 K. The 55 free-energy barriers to desorption from metals were 22% off, mostly too high, which passes, but is no better than guessing one value for all (rev-vdW-DF2 was 30% off, mostly too low, and misses). Without Au and Ag r²SCAN+rVV10's error is 32%, which would miss. The 31 on bare oxides and graphite were 18% off, which passes (rev-vdW-DF2 was 29% off, and misses). The 20 prefactors of desorption were 1.5 decades off, mostly too high, which only just passes, but is no better than guessing one value for all. The 16 free-energy barriers to a first reaction on metals were 26% off, mostly too low, which misses (rev-vdW-DF2 was 26% off, mostly too low, and misses). The 14 free-energy barriers to a layer's decomposition on metals were 51% off, mostly too high, which misses, and is no better than guessing one value for all (rev-vdW-DF2 was 50% off, and misses). The worst was four times too high, in a perfect layer that left its fragments no free site, and 3 more layers gave no value. The 10 chances that a precursor reacts at a collision were 4.2 decades off, too high in 8, which misses, and is no better than guessing one value for all (rev-vdW-DF2 was 4.0 decades off, too high in 8, and misses). About half of those references are our estimates from the dose that saturates a face, whereas the calculation is for its best site. The 12 chances that H₂ or CH₄ reacts at a collision with a metal were 1.6 decades off, too high in 12, which passes (rev-vdW-DF2 was 1.0 decades off, too high in 10, and passes). The 43 full layers' densities were 27% off, which misses. On metals the outcome was right for 42 of 43 molecules that react on heating, and 18 of 27 that leave whole, which misses. Another 5 of its slowest cases hadn't ended. No rate was checked for a precursor of Mo, Ru or Hf, on a native oxide, or for any precursor on a layer.", "Outside the rates, energies are electronic ones, extrapolated to no smearing, with no zero-point, thermal or entropy terms and no spin–orbit coupling. They hold for this slab and coverage, and the slab's size wasn't varied for this case.", "The layer is one small, perfect patch, and its neighbours' rearranging adds noise to every energy. A molecule beside a gap, a step or an earlier loss may go much sooner. One that has made further bonds to the face or to its neighbours, which this layer leaves out, may go much later.", "These are calculated steps on ideal slabs, and no forecast of whether or where a film grows, even where the methods agree. A rule that we built on such steps called 22 of 50 published cases of selective deposition rightly (44%), where always saying “no selectivity” gets 25.", "The SiOCH slab may not be in its lowest form. "], "doubts": ["This is one patch of 1.5 nm² of one glass, whose sites differ from each other and from other patches'. It has strained small rings, and hollows about 5 Å deep. Its methyls are all on top, where a real low-k film also has them inside, and often pores."], "binding": {"value": {"quantity": "adsorption energy, which is negative where it binds. With its sign turned it's the barrier to desorption, if none lies in the way of adsorption", "eV": {"r²SCAN+rVV10": -0.07, "HSE06-D3(BJ)": -0.09, "optB88-vdW": -0.11, "rev-vdW-DF2": -0.08, "ωB97M-V": -0.09}, "agreement": "The slab's 5 methods with dispersion agree on the sign, and span 0.04 eV, about a value near zero."}, "held_by": "no bond or hydrogen bond, going by distances", "shortest_distances_Å": {"its H to the face's O": 2.69}, "states": {"the surface alone": {"bonded_neighbours_Å": {"O80": "Si75 1.62, Si79 1.65", "O110": "C109 1.35, Si71 1.66"}, "bader_charges_e": {"O80": -1.68, "O110": -1.42}, "gap_eV": {"r²SCAN+rVV10": 5.8, "HSE06-D3(BJ)": 6.88}, "band_edges_from_the_vacuum_eV": {"r²SCAN+rVV10": {"highest_filled": -6.81, "lowest_empty": -1.01}, "HSE06-D3(BJ)": {"highest_filled": -7.73, "lowest_empty": -0.85}}, "dipole_e_Å": 0.18}, "the free molecule": {"bonded_neighbours_Å": {"H115": "H116 0.74", "H116": "H115 0.74"}, "bader_charges_e": {"H115": 0.0, "H116": 0.0}, "homo_lumo_gap_eV": {"r²SCAN+rVV10": 10.91, "HSE06-D3(BJ)": 11.49}}, "the bound molecule": {"bonded_neighbours_Å": {"O80": "Si75 1.62, Si79 1.65", "O110": "C109 1.35, Si71 1.66", "H115": "H116 0.74", "H116": "H115 0.74"}, "bader_charges_e": {"O80": -1.68, "O110": -1.42, "H115": -0.03, "H116": 0.03, "sum over the atoms from the gas": 0.0}, "gap_eV": {"r²SCAN+rVV10": 5.8, "HSE06-D3(BJ)": 6.9}, "dipole_e_Å": 0.17}}, "vibrations": {"method": "r²SCAN+rVV10, harmonic, with imaginary wavenumbers written as negative", "moving_atoms": "H2", "zero_point_energy_less_the_reactants_eV": 0.04, "wavenumbers_per_cm": [4390, 222, 174, 163, 132, 72]}, "positions_Å": "Si71 10.27 0.69 14.46; Si75 13.37 -3.57 14.36; Si79 11.49 -5.58 14.93; O80 12.30 -4.21 15.39; C109 12.35 0.65 16.11; O110 11.04 0.91 15.92; H115 10.57 -1.78 17.09; H116 10.92 -2.32 16.72"}, "reactions": [{"sort": "the group's replacement by the co-reactant", "equation": "C₂H₃O₂* + H₂ → AcOH + H*", "reacting_bonds": {"where_the_path's_search_began": "at a Si atom bonded to four O, for the first molecule that was tried", "bonds_to_form": ["H116–O111", "H115–Si71"], "bonds_to_break": ["H115–H116", "O110–Si71"]}, "outcome": "One saddle was found on the path.", "values": [{"quantity": "barrier, from the bound molecule to the highest saddle", "eV": {"r²SCAN+rVV10": 1.48, "HSE06-D3(BJ)": 1.46, "optB88-vdW": 1.53, "rev-vdW-DF2": 1.44, "ωB97M-V": 1.68}, "agreement": "The slab's 5 methods with dispersion span 0.24 eV, or 16% of r²SCAN+rVV10's value."}, {"quantity": "energy of the highest saddle, from the reactants apart", "eV": {"r²SCAN+rVV10": 1.41, "HSE06-D3(BJ)": 1.37, "optB88-vdW": 1.42, "rev-vdW-DF2": 1.36, "ωB97M-V": 1.59}, "agreement": "The slab's 5 methods with dispersion agree on the sign, and span 0.23 eV, or 16% of r²SCAN+rVV10's value."}, {"quantity": "reaction energy with all the products on the surface, from the reactants apart", "eV": {"r²SCAN+rVV10": 0.62, "HSE06-D3(BJ)": 0.48, "optB88-vdW": 0.51, "rev-vdW-DF2": 0.54, "ωB97M-V": 0.56}, "agreement": "The slab's 5 methods with dispersion agree on the sign, and span 0.14 eV, or 23% of r²SCAN+rVV10's value."}, {"quantity": "reaction energy with the by-product in the gas, from the reactants apart", "eV": {"r²SCAN+rVV10": 1.08, "HSE06-D3(BJ)": 0.93, "optB88-vdW": 1.07, "rev-vdW-DF2": 0.92, "ωB97M-V": 1.06}, "agreement": "The slab's 5 methods with dispersion agree on the sign, and span 0.16 eV, or 15% of r²SCAN+rVV10's value."}, {"quantity": "desorption energy of the by-product, which includes the surface's relaxation afterwards, with no barrier searched for", "eV": {"r²SCAN+rVV10": 0.46, "HSE06-D3(BJ)": 0.45, "optB88-vdW": 0.56, "rev-vdW-DF2": 0.39, "ωB97M-V": 0.49}, "agreement": "The slab's 5 methods with dispersion agree on the sign, and span 0.17 eV, or 37% of r²SCAN+rVV10's value."}], "states": [{"state": "the path's start", "is": "a minimum", "energy_eV": -0.07, "lengths_Å": {"H116–O111": 3.63, "H115–Si71": 3.62, "H115–H116": 0.74, "O110–Si71": 1.66}, "bonded_neighbours_Å": {"Si71": "O78 1.60, O65 1.61, O66 1.63, O110 1.66", "O110": "C109 1.35, Si71 1.66", "O111": "C109 1.21", "H115": "H116 0.74", "H116": "H115 0.74"}, "bader_charges_e": {"Si71": 3.35, "O110": -1.42, "O111": -1.23, "H115": -0.03, "H116": 0.03, "sum over the atoms from the gas": 0.0}, "gap_eV": {"r²SCAN+rVV10": 5.8, "HSE06-D3(BJ)": 6.9}, "dipole_e_Å": 0.17}, {"state": "the saddle", "is": "a saddle", "energy_eV": 1.41, "lengths_Å": {"H116–O111": 1.17, "H115–Si71": 1.64, "H115–H116": 1.05, "O110–Si71": 1.8}, "angles_deg": {"H115–H116–O111": 163, "H116–H115–Si71": 108, "O110–Si71–H115": 87}, "imaginary_wavenumber_per_cm": 586, "bonded_neighbours_Å": {"Si71": "O78 1.64, O65 1.66, O66 1.67, O110 1.80, H115 1.64", "O110": "C109 1.29, Si71 1.80", "O111": "H116 1.17, C109 1.26", "H115": "Si71 1.64", "H116": "O111 1.17"}, "bader_charges_e": {"Si71": 3.3, "O110": -1.37, "O111": -1.17, "H115": -0.59, "H116": 0.5}, "gap_eV": {"r²SCAN+rVV10": 4.82, "HSE06-D3(BJ)": 5.99}, "dipole_e_Å": 0.23}, {"state": "the path's end", "is": "a minimum", "energy_eV": 0.62, "lengths_Å": {"H116–O111": 0.97, "H115–Si71": 1.46, "H115–H116": 3.6, "O110–Si71": 3.05}, "bonded_neighbours_Å": {"Si71": "H115 1.46, O65 1.62, O78 1.62, O66 1.65", "O110": "C109 1.21", "O111": "H116 0.97, C109 1.35", "H115": "Si71 1.46", "H116": "O111 0.97"}, "bader_charges_e": {"Si71": 3.24, "O110": -1.25, "O111": -1.15, "H115": -0.69, "H116": 0.6}, "gap_eV": {"r²SCAN+rVV10": 5.66, "HSE06-D3(BJ)": 6.77}, "dipole_e_Å": 0.06}, {"state": "the surface after the step", "is": "a minimum", "lengths_Å": {"H115–Si71": 1.47}, "bonded_neighbours_Å": {"Si71": "H115 1.47, O78 1.62, O65 1.62, O66 1.65", "H115": "Si71 1.47"}, "bader_charges_e": {"Si71": 3.24, "H115": -0.7}, "gap_eV": {"r²SCAN+rVV10": 6.38, "HSE06-D3(BJ)": 7.42}, "band_edges_from_the_vacuum_eV": {"r²SCAN+rVV10": {"highest_filled": -7.71, "lowest_empty": -1.33}, "HSE06-D3(BJ)": {"highest_filled": -8.54, "lowest_empty": -1.13}}, "dipole_e_Å": -0.1}, {"state": "the leaving gas", "is": "a molecule of C₂H₄O₂", "lengths_Å": {"H116–O111": 0.97}, "bonded_neighbours_Å": {"O110": "C109 1.20", "O111": "H116 0.97, C109 1.36", "H116": "O111 0.97"}, "bader_charges_e": {"O110": -1.23, "O111": -1.15, "H116": 0.59}, "homo_lumo_gap_eV": {"r²SCAN+rVV10": 6.05, "HSE06-D3(BJ)": 7.23}}], "vibrations_at_its_top": {"method": "r²SCAN+rVV10, harmonic, with imaginary wavenumbers written as negative", "moving_atoms": "C2H5O3Si", "zero_point_energy_less_the_reactants_eV": 0.16, "wavenumbers_per_cm": [3165, 3116, 3039, 1863, 1780, 1582, 1500, 1459, 1439, 1399, 1370, 1226, 1061, 1039, 1032, 956, 846, 808, 627, 616, 596, 565, 479, 358, 273, 265, 236, 158, 84, 75, 53, -26, -574]}, "positions_Å": {"the saddle": "O65 10.66 1.69 13.43; O66 10.62 -0.85 13.86; Si71 10.30 0.59 14.63; O78 8.82 1.22 14.96; C108 13.90 0.76 16.54; C109 12.52 0.34 16.19; O110 11.84 1.10 15.41; O111 12.05 -0.73 16.66; H112 14.39 1.18 15.66; H113 14.46 -0.07 16.94; H114 13.84 1.55 17.29; H115 10.02 -0.28 15.99; H116 10.93 -0.65 16.34", "the surface after the step": "O65 10.76 1.81 13.42; O66 10.59 -0.81 13.88; Si71 10.32 0.69 14.50; O78 8.77 1.01 14.85; H115 11.13 0.83 15.71"}}], "rates": {"about": "Rates are by transition-state theory, from each named method's energies on r²SCAN+rVV10's structures, with a value for each temperature. The spread is the range of the methods' logarithms. rev-vdW-DF2 and optB88-vdW are close kin, so their agreement shows little. Gases are ideal, with their translation, rigid rotation, symmetry number and spin. Calculated vibrations are r²SCAN+rVV10's harmonic ones, of the whole molecule and of the surface's light atoms that it engages. A small imaginary one counts as real, and any under 50 cm⁻¹ is raised to that. Every site is taken to cover 0.2 nm², to match the calculated one, to ignore its neighbours and to trap each molecule that strikes it while it's empty. Desorption follows from that by detailed balance. “At once” marks a constant over kT/h, about 10¹³ s⁻¹, where this theory fails and no spread is given. A reaction's rate is how fast an unreacted site is converted for good, if that were its only reaction. A layer's group that leaves as a molecule counts as lost only once it's in the gas. The rate includes the wait for a molecule, so it can't exceed the collisions, and methods that all reach that limit may still differ on the barrier. Tunnelling, other conformers and a weakly bound molecule's free gliding are left out, so the spread isn't the whole error. These are single steps on an ideal face, and not rates of growth.", "celsius": [150, 250, 350, 450], "gas_pressure_Pa": 10, "log10_collisions_with_a_site_per_second": [5.3, 5.2, 5.2, 5.1], "the_whole_molecule": {"vibrations": "calculated", "entropy_of_adsorption_J_per_mol_K_at_250_C_and_1_bar": -66, "desorption": {"log10_prefactor_per_second_at_250_C": 12.4, "arrhenius_activation_energy_eV_at_250_C": {"optB88-vdW": 0.02}, "log10_rate_constant_per_second": {"r²SCAN+rVV10": [12.7, 12.6, 12.6, 12.6], "rev-vdW-DF2": [12.5, 12.5, 12.5, 12.5], "optB88-vdW": [12.2, 12.3, 12.3, 12.3], "HSE06-D3(BJ)": [12.4, 12.4, 12.4, 12.4], "ωB97M-V": [12.5, 12.5, 12.5, 12.4], "spread": [0.5, 0.3, 0.3, 0.3]}}, "log10_share_of_sites_taken_if_it_did_not_react": {"r²SCAN+rVV10": [-7.4, -7.4, -7.4, -7.4], "rev-vdW-DF2": [-7.3, -7.3, -7.3, -7.3], "optB88-vdW": [-7.0, -7.1, -7.1, -7.1], "HSE06-D3(BJ)": [-7.2, -7.2, -7.3, -7.3], "ωB97M-V": [-7.2, -7.3, -7.3, -7.3], "spread": [0.4, 0.3, 0.3, 0.3]}}, "reactions": [{"equation": "C₂H₃O₂* + H₂ → AcOH + H*", "vibrations": "calculated", "over_its_transition_state_from_the_bound_molecule": {"log10_prefactor_per_second_at_250_C": 9.6, "arrhenius_activation_energy_eV_at_250_C": {"r²SCAN+rVV10": 1.49, "rev-vdW-DF2": 1.44, "optB88-vdW": 1.54, "HSE06-D3(BJ)": 1.46, "ωB97M-V": 1.68}, "log10_rate_constant_per_second": {"r²SCAN+rVV10": [-8.1, -4.7, -2.4, -0.8], "rev-vdW-DF2": [-7.6, -4.3, -2.1, -0.5], "optB88-vdW": [-8.7, -5.2, -2.8, -1.1], "HSE06-D3(BJ)": [-7.8, -4.5, -2.2, -0.6], "ωB97M-V": [-10.4, -6.6, -4.0, -2.1], "spread": [2.8, 2.3, 1.9, 1.6]}}, "log10_reverse_rate_constant_per_second": {"r²SCAN+rVV10": [3.6, 5.1, 6.1, 6.9], "rev-vdW-DF2": [3.2, 4.8, 5.9, 6.7], "optB88-vdW": [2.1, 3.9, 5.2, 6.1], "HSE06-D3(BJ)": [2.5, 4.2, 5.4, 6.3], "ωB97M-V": [0.8, 2.9, 4.3, 5.3], "spread": [2.8, 2.2, 1.8, 1.6]}, "desorption_of_its_by_product": {"log10_prefactor_per_second_at_250_C": 16.1, "arrhenius_activation_energy_eV_at_250_C": {"r²SCAN+rVV10": 0.35, "optB88-vdW": 0.44, "HSE06-D3(BJ)": 0.34, "ωB97M-V": 0.38}, "log10_rate_constant_per_second": {"r²SCAN+rVV10": [11.9, 12.7, "at once", "at once"], "rev-vdW-DF2": [12.8, "at once", "at once", "at once"], "optB88-vdW": [10.8, 11.8, 12.5, 12.9], "HSE06-D3(BJ)": [12.1, 12.8, "at once", "at once"], "ωB97M-V": [11.5, 12.4, 13.0, "at once"], "spread": [2.0, null, null, null]}}, "log10_chance_that_a_colliding_molecule_reacts_before_it_leaves": {"r²SCAN+rVV10": [-20.8, -17.4, -15.0, -13.3], "rev-vdW-DF2": [-20.2, -16.9, -14.6, -13.0], "optB88-vdW": [-20.9, -17.5, -15.1, -13.4], "HSE06-D3(BJ)": [-20.2, -16.9, -14.7, -13.0], "ωB97M-V": [-22.9, -19.1, -16.5, -14.6], "spread": [2.7, 2.2, 1.9, 1.6]}, "log10_rate_per_site_per_second": {"r²SCAN+rVV10": [-15.5, -12.2, -9.9, -8.2], "rev-vdW-DF2": [-14.9, -11.6, -9.4, -7.8], "optB88-vdW": [-15.7, -12.3, -9.9, -8.3], "HSE06-D3(BJ)": [-15.0, -11.7, -9.5, -7.9], "ωB97M-V": [-17.7, -13.9, -11.3, -9.4], "spread": [2.8, 2.3, 1.9, 1.6]}}]}, "run_times": ["r²SCAN+rVV10 relaxation, with the learned potential PET-MAD choosing the steps, 5 runs (108 to 116 atoms): 50 to 106 s each on 16 vCPUs (AMD EPYC).", "r²SCAN+rVV10 single point, with a search for lower electronic states, 8 runs (108 to 116 atoms): 51 to 89 s each on 16 vCPUs (AMD EPYC, Intel Xeon).", "r²SCAN+rVV10 relaxation of a molecule in the DFT code, with the learned potential PET-MAD choosing the steps, 2 runs (2 to 8 atoms): 13 to 38 s each on 8 vCPUs (AMD EPYC).", "r²SCAN+rVV10 single point of a molecule in the DFT code, with a search for lower electronic states, 2 runs (2 to 8 atoms): 18 to 34 s each on 8 vCPUs (AMD EPYC).", "search for the step's paths with the learned potential PET-MAD and D3(BJ) (116 atoms): 1,723 s on 32 vCPUs (AMD EPYC).", "r²SCAN+rVV10 search for saddles and their ends in the DFT code, with the learned potential PET-MAD choosing the steps (116 atoms): 1,025 s on 16 vCPUs (AMD EPYC).", "anneals by molecular dynamics, and relaxations with a learned potential, and not DFT (108 atoms): 16 s on one shared H100.", "rev-vdW-DF2 single point of a molecule in the DFT code, with a search for lower electronic states, 2 runs (2 to 8 atoms): 10 to 24 s each on 8 vCPUs (AMD EPYC).", "optB88-vdW single point of a molecule in the DFT code, with a search for lower electronic states, 2 runs (2 to 8 atoms): 10 to 24 s each on 8 vCPUs (AMD EPYC).", "HSE06-D3(BJ) single point of a molecule in the DFT code, with a search for lower electronic states, 2 runs (2 to 8 atoms): 9 to 30 s each on 8 vCPUs (AMD EPYC).", "ωB97M-V single point of a molecule in the DFT code, with a search for lower electronic states, 2 runs (2 to 8 atoms): 25 to 170 s each on 8 vCPUs (AMD EPYC, Intel Xeon).", "rev-vdW-DF2 single point, with a search for lower electronic states (114 atoms): 50 s on 16 vCPUs (AMD EPYC).", "optB88-vdW single point, with a search for lower electronic states (114 atoms): 42 s on 16 vCPUs (AMD EPYC).", "HSE06-D3(BJ) single point, with a search for lower electronic states (114 atoms): 13 s on one H200.", "ωB97M-V single point, with a search for lower electronic states (114 atoms): 29 s on one H200.", "rev-vdW-DF2 single points on 4 structures in the DFT code, with a search for lower electronic states (116 atoms): 134 s on 16 vCPUs (AMD EPYC).", "optB88-vdW single points on 4 structures in the DFT code, with a search for lower electronic states (116 atoms): 181 s on 16 vCPUs (AMD EPYC).", "HSE06-D3(BJ) single points on 4 structures in the DFT code, with a search for lower electronic states (116 atoms): 47 s on one H200.", "ωB97M-V single points on 4 structures in the DFT code, with a search for lower electronic states (116 atoms): 102 s on one H200.", "r²SCAN+rVV10 force constants by finite differences in the DFT code, 6 runs (108 to 116 atoms): 117 to 1,100 s each on 16 vCPUs (AMD EPYC).", "r²SCAN+rVV10 force constants by finite differences in the DFT code, 2 runs (2 to 8 atoms): 25 to 235 s each on 8 vCPUs (AMD EPYC)."]}